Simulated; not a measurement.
{"material": "amorphous SiO₂/largely crystalline HfO₂ with an oxide layer of 50% Lu and 50% Mg", "family": "dipole layers between amorphous silica and largely crystalline hafnia", "design": {"dopant": "Mg", "codopant": "Lu", "share": 50}, "added_cations_1e14_per_cm2": {"Lu": 3.63, "Mg": 3.63}, "method": "Learned potentials made this structure. NEP89 quenched the two films, and PET-MAD relaxed them, and then, with every mass set to 25 u, melted the middle of the stack at 5000 K, held it at 3200 K for 4.5 ps, cooled it to 1400 K in 9 ps and then to 100 K, and relaxed it. r²SCAN at 500 eV (PAW, Γ point, dipole correction) then relaxed it for up to 12 steps, towards 0.12 eV/Å. Atoms tagged 0 stayed where the potentials put them, and those tagged 2 moved as one body. The undoped stacks' and crystalline oxides' values were calculated beforehand in the DFT code, with the same PAW files. A threshold shift is the vacuum step of a blank, which is the same stack with a layer of HfO₂, less this stack's.", "check_against_measurements": "This method missed its check: for six elements, differences between mean shifts were 0.32 V off, where 0.25 was allowed and predicting no change gives 0.44. That supports a large change's direction, and not its size. The other quantities are unchecked. No measured shift was compared for Lu.", "limits": "There is no silicon channel, gate metal or fixed charge, and the layer was put at the interface by hand. The potentials have no explicit long-range electrostatics. PET-MAD's energies favour large dipoles more than r²SCAN's do, so it probably exaggerates differences between layers. The slab's free faces can set its gap. The melt's height is fixed by an assumed volume for each oxide, which the added thickness mostly repeats.", "note": "This is one small glass. Its step scatters from glass to glass by 0.6 to 1.2 V, depending on the layer, so only the mean of many is a prediction. A state's shares are as the DFT code divides it among the atoms, and another division would give other shares.", "zero_of_the_shifts": "The blank only adds HfO₂ to HfO₂, which should shift nothing, yet its vacuum step lies 0.26 ± 0.05 V from that of the stack with no layer, for an unknown cause. So the zero of these shifts is unsure by about that much, and those from the blank were mostly more negative than the measured ones.", "threshold_shift_of_all_cells_V": {"mean": -0.289, "standard_error": 0.077, "cells": 128, "mean_from_the_stack_with_no_layer": -0.025}, "r2SCAN": {"vacuum_step_hafnia_less_silica_eV": -1.62, "slab_gap_eV": 3.831, "highest_filled_state_shares": {"O": 0.8, "Si": 0.01, "Hf": 0.0, "Lu": 0.18, "Mg": 0.0}, "lowest_empty_state_shares": {"O": 0.45, "Si": 0.01, "Hf": 0.53, "Lu": 0.01, "Mg": 0.0}, "threshold_shift_V": -0.171, "largest_force_left_eV_per_angstrom": 0.067, "dopants": {"Lu": {"effective_coordination_number": 4.67, "oxygen_bond_angstrom": 2.176, "share_of_its_oxygens_on_Si": 0.59, "share_of_its_oxygens_on_Hf": 0.53}, "Mg": {"effective_coordination_number": 4.29, "oxygen_bond_angstrom": 2.025, "share_of_its_oxygens_on_Si": 0.53, "share_of_its_oxygens_on_Hf": 0.47}}, "Si_O_Si_bridges": 41, "oxygens_on_one_Si": 14, "O_O_bonds": 0}, "structure_from_the_learned_potentials": {"cell_angstrom": [10.5, 10.5, 28.0], "elements": "O O Si O Si O Si O O O O Si O Si O O Si O O O O O O Si O O O O Si O O O Si Si Si O O Si O O Si O Si O O Si Si O O Si O Si Si O Si Si O O O O O O O O O O O Si O O Si Si Hf O O Hf O Hf Hf O O O O O O Hf O Hf O O O O O Hf Hf O Hf Hf O O Hf Hf O O Hf Hf Hf O O Hf O Hf O O O O O O Hf Hf O O O Hf O Hf O O O O O O O O O O O O Hf O O O Hf Hf O O Lu O O O O Lu Mg O Lu Mg Lu O O O Mg Mg", "tags": "111000110001001010101111110011110111101001001100010100001011100110110101222222112212222211212222122111211211212111222212121211211121111121121121111111111111111111", "positions_angstrom": [[4.999, 3.833, 9.438], [3.319, 5.697, 9.689], [1.242, 4.146, 12.19], [10.055, 2.446, 8.824], [4.059, 4.326, 5.874], [10.076, 6.903, 7.666], [2.348, 6.574, 10.588], [8.641, 2.379, 12.564], [9.13, 8.247, 5.787], [6.52, 6.773, 7.629], [8.006, 0.011, 5.719], [4.297, 8.771, 10.459], [5.602, 4.932, 5.808], [1.937, 6.441, 5.566], [1.308, 7.362, 9.627], [5.473, 0.71, 6.456], [7.791, 6.736, 11.019], [7.048, 4.171, 7.861], [4.978, 9.586, 11.678], [9.766, 10.467, 7.572], [8.826, 0.748, 10.186], [5.42, 8.042, 9.576], [8.769, 3.759, 15.015], [3.086, 0.785, 9.35], [3.96, 1.54, 10.429], [0.536, 3.245, 11.054], [3.003, 5.303, 5.028], [2.064, 6.485, 7.191], [9.538, 3.05, 13.779], [9.852, 1.099, 17.411], [2.178, 3.46, 9.165], [6.899, 7.858, 11.923], [3.913, 1.186, 6.3], [6.441, 9.352, 12.374], [6.612, 4.056, 9.51], [3.38, 9.669, 9.495], [1.64, 5.681, 11.749], [9.46, 9.825, 6.082], [6.997, 5.417, 10.354], [7.665, 1.368, 7.914], [1.809, 9.397, 5.823], [8.035, 7.678, 9.665], [6.841, 5.403, 6.805], [6.835, 9.361, 7.832], [10.042, 8.643, 13.775], [0.944, 2.54, 9.659], [6.793, 7.977, 8.688], [0.389, 10.054, 5.298], [3.007, 0.001, 5.591], [2.985, 10.077, 14.671], [3.948, 2.685, 5.582], [3.54, 4.304, 8.925], [1.074, 7.456, 8.026], [0.328, 6.162, 5.261], [9.141, 1.09, 8.588], [9.542, 6.713, 6.139], [5.005, 5.236, 13.211], [3.537, 4.511, 7.355], [7.162, 0.341, 12.103], [0.976, 6.186, 15.492], [2.461, 3.341, 12.863], [3.166, 1.264, 7.746], [1.465, 8.93, 7.386], [7.174, 2.76, 10.397], [3.379, 7.645, 11.312], [2.218, 7.992, 5.061], [0.058, 1.902, 14.302], [7.943, 1.598, 11.282], [8.254, 5.712, 6.026], [1.495, 1.021, 9.722], [6.946, 0.243, 6.962], [5.095, 4.061, 14.279], [9.771, 8.775, 22.535], [2.767, 2.278, 20.966], [8.016, 4.682, 22.961], [8.02, 0.868, 21.446], [9.765, 2.28, 20.963], [4.518, 0.868, 21.449], [4.632, 5.238, 16.868], [6.174, 1.126, 17.217], [2.768, 7.526, 20.949], [1.019, 9.92, 22.967], [6.306, 8.984, 17.157], [8.022, 9.924, 22.967], [9.769, 4.998, 21.147], [6.27, 8.776, 22.539], [6.268, 10.252, 21.157], [1.021, 6.113, 21.429], [8.0, 6.603, 15.15], [7.936, 1.125, 19.273], [4.516, 9.923, 22.972], [4.561, 8.829, 19.102], [9.774, 7.526, 20.947], [2.77, 3.531, 22.547], [6.268, 3.534, 22.542], [8.017, 2.238, 22.918], [2.537, 2.589, 18.699], [9.767, 3.532, 22.545], [9.77, 10.252, 21.151], [2.984, 8.55, 14.168], [4.517, 10.243, 17.702], [7.951, 5.043, 16.373], [4.52, 2.236, 22.923], [4.514, 3.559, 18.261], [6.34, 7.584, 18.855], [1.019, 0.867, 21.445], [9.637, 2.471, 18.862], [1.024, 6.352, 19.161], [1.019, 7.477, 22.905], [9.703, 7.564, 18.796], [1.019, 4.676, 22.963], [0.987, 5.216, 17.281], [4.573, 6.817, 15.48], [2.759, 8.854, 17.251], [6.269, 4.999, 21.141], [8.022, 7.484, 22.9], [6.264, 2.278, 20.962], [2.771, 4.996, 21.149], [2.835, 7.594, 18.889], [8.02, 6.116, 21.427], [1.594, 10.48, 15.53], [4.52, 4.68, 22.963], [9.856, 9.108, 17.066], [2.769, 8.774, 22.537], [1.016, 1.159, 19.317], [8.075, 10.325, 17.546], [1.015, 2.233, 22.92], [4.561, 6.337, 19.252], [8.025, 0.203, 15.533], [0.713, 3.701, 18.911], [6.271, 7.529, 20.948], [2.824, 6.124, 17.37], [9.564, 5.893, 17.415], [4.32, 10.393, 15.623], [0.986, 8.835, 19.115], [7.942, 3.48, 18.121], [4.523, 7.483, 22.9], [8.024, 6.434, 19.405], [6.185, 2.434, 18.792], [2.769, 10.251, 21.153], [1.831, 3.39, 16.834], [4.652, 1.101, 19.324], [4.52, 6.115, 21.428], [1.075, 10.239, 17.73], [2.81, 0.986, 17.574], [3.071, 0.827, 13.644], [9.998, 10.269, 14.885], [3.771, 4.014, 15.292], [6.41, 6.151, 17.342], [6.208, 9.255, 13.976], [8.99, 6.312, 11.942], [6.133, 0.797, 14.872], [2.591, 7.388, 15.731], [6.132, 4.298, 15.598], [2.131, 2.467, 14.876], [3.898, 1.992, 12.263], [9.786, 6.662, 13.915], [5.352, 2.533, 13.698], [8.088, 8.861, 18.958], [0.032, 4.309, 13.291], [6.385, 7.772, 15.497], [4.24, 7.034, 13.432]]}, "structure_after_r2SCAN": {"cell_angstrom": [10.5, 10.5, 28.0], "elements": "O O Si O Si O Si O O O O Si O Si O O Si O O O O O O Si O O O O Si O O O Si Si Si O O Si O O Si O Si O O Si Si O O Si O Si Si O Si Si O O O O O O O O O O O Si O O Si Si Hf O O Hf O Hf Hf O O O O O O Hf O Hf O O O O O Hf Hf O Hf Hf O O Hf Hf O O Hf Hf Hf O O Hf O Hf O O O O O O Hf Hf O O O Hf O Hf O O O O O O O O O O O O Hf O O O Hf Hf O O Lu O O O O Lu Mg O Lu Mg Lu O O O Mg Mg", "tags": "111000110001001010101111110011110111101001001100010100001011100110110101222222112212222211212222122111211211212111222212121211211121111121121121111111111111111111", "positions_angstrom": [[4.986, 3.872, 9.456], [3.27, 5.704, 9.675], [1.189, 4.235, 12.114], [10.055, 2.446, 8.824], [4.059, 4.326, 5.874], [10.076, 6.903, 7.666], [2.325, 6.614, 10.559], [8.595, 2.432, 12.494], [9.13, 8.247, 5.787], [6.52, 6.773, 7.629], [8.006, 0.011, 5.719], [4.29, 8.777, 10.379], [5.602, 4.932, 5.808], [1.937, 6.441, 5.566], [1.284, 7.402, 9.621], [5.473, 0.71, 6.456], [7.83, 6.726, 10.92], [7.048, 4.171, 7.861], [5.022, 9.58, 11.564], [9.766, 10.467, 7.572], [8.826, 0.744, 10.181], [5.407, 8.008, 9.535], [8.726, 3.787, 14.906], [3.09, 0.783, 9.322], [4.06, 1.523, 10.31], [0.47, 3.353, 10.977], [3.003, 5.303, 5.028], [2.064, 6.485, 7.191], [9.513, 3.121, 13.671], [9.766, 1.217, 17.074], [2.186, 3.458, 9.154], [6.983, 7.863, 11.838], [3.913, 1.186, 6.3], [6.474, 9.342, 12.261], [6.599, 4.07, 9.485], [3.353, 9.662, 9.439], [1.6, 5.779, 11.742], [9.46, 9.825, 6.082], [6.986, 5.437, 10.3], [7.665, 1.368, 7.914], [1.809, 9.397, 5.823], [8.075, 7.693, 9.599], [6.841, 5.403, 6.805], [6.835, 9.361, 7.832], [9.898, 8.759, 13.37], [0.941, 2.563, 9.65], [6.793, 7.977, 8.688], [0.389, 10.054, 5.298], [3.007, 0.001, 5.591], [2.899, 10.131, 14.311], [3.948, 2.685, 5.582], [3.533, 4.316, 8.921], [1.074, 7.456, 8.026], [0.328, 6.162, 5.261], [9.141, 1.09, 8.588], [9.542, 6.713, 6.139], [4.937, 5.305, 12.947], [3.537, 4.511, 7.355], [7.132, 0.384, 12.066], [0.902, 6.361, 15.213], [2.43, 3.419, 12.709], [3.166, 1.264, 7.746], [1.465, 8.93, 7.386], [7.158, 2.767, 10.341], [3.388, 7.666, 11.244], [2.218, 7.992, 5.061], [0.064, 1.985, 14.126], [7.921, 1.624, 11.228], [8.254, 5.712, 6.026], [1.524, 1.059, 9.78], [6.946, 0.243, 6.962], [5.03, 4.155, 14.035], [9.66, 8.895, 22.158], [2.656, 2.397, 20.589], [7.905, 4.801, 22.585], [7.908, 0.987, 21.07], [9.654, 2.4, 20.586], [4.407, 0.987, 21.073], [4.535, 5.367, 16.6], [6.076, 1.252, 16.854], [2.656, 7.645, 20.573], [0.908, 10.039, 22.59], [6.2, 9.128, 16.834], [7.911, 10.044, 22.59], [9.658, 5.118, 20.77], [6.158, 8.896, 22.162], [6.156, 10.372, 20.78], [0.909, 6.233, 21.053], [7.95, 6.679, 14.868], [7.835, 1.252, 18.906], [4.404, 10.043, 22.595], [4.455, 8.966, 18.767], [9.663, 7.646, 20.57], [2.658, 3.651, 22.171], [6.157, 3.654, 22.166], [7.906, 2.358, 22.542], [2.454, 2.692, 18.354], [9.656, 3.652, 22.168], [9.659, 10.372, 20.774], [2.907, 8.604, 13.843], [4.414, 10.363, 17.34], [7.861, 5.151, 16.122], [4.409, 2.356, 22.546], [4.414, 3.681, 17.949], [6.243, 7.738, 18.501], [0.908, 0.986, 21.068], [9.547, 2.603, 18.503], [0.926, 6.477, 18.824], [0.908, 7.597, 22.528], [9.604, 7.695, 18.426], [0.908, 4.795, 22.586], [0.902, 5.346, 16.977], [4.472, 6.905, 15.191], [2.692, 8.993, 16.92], [6.158, 5.119, 20.765], [7.91, 7.603, 22.524], [6.153, 2.398, 20.586], [2.66, 5.116, 20.772], [2.739, 7.732, 18.535], [7.908, 6.236, 21.051], [1.507, 10.488, 15.183], [4.409, 4.8, 22.586], [9.762, 9.223, 16.695], [2.657, 8.894, 22.16], [0.942, 1.267, 18.945], [7.99, 10.463, 17.195], [0.903, 2.352, 22.543], [4.471, 6.455, 18.874], [7.974, 0.34, 15.203], [0.619, 3.821, 18.609], [6.16, 7.648, 20.572], [2.726, 6.249, 17.058], [9.488, 6.019, 17.104], [4.215, 10.501, 15.264], [0.888, 8.954, 18.738], [7.828, 3.621, 17.828], [4.411, 7.602, 22.524], [7.912, 6.565, 19.032], [6.085, 2.551, 18.429], [2.658, 10.37, 20.777], [1.726, 3.533, 16.534], [4.509, 1.235, 18.946], [4.408, 6.234, 21.051], [0.977, 10.356, 17.354], [2.708, 1.156, 17.126], [2.956, 0.867, 13.287], [9.918, 10.346, 14.531], [3.718, 4.102, 15.057], [6.317, 6.322, 16.997], [6.179, 9.249, 13.837], [9.07, 6.249, 11.747], [6.076, 0.862, 14.538], [2.524, 7.504, 15.426], [6.07, 4.411, 15.334], [2.141, 2.477, 14.693], [3.859, 2.11, 12.069], [9.759, 6.778, 13.692], [5.272, 2.626, 13.462], [8.003, 8.994, 18.597], [-0.009, 4.391, 13.219], [6.31, 7.806, 15.25], [4.183, 7.09, 13.18]]}, "run_times": ["melt and quench of 2 cells with the learned potential PET-MAD, 64 runs (162 atoms): 2,270 to 4,951 s each on 4 vCPUs (AMD EPYC, Intel Xeon).", "r²SCAN relaxation, 128 runs (162 atoms): 87 to 965 s each on 16 vCPUs (AMD EPYC, Intel Xeon).", "HSE06 single point, 4 runs (162 atoms): 624 to 1,263 s each on 16 vCPUs (AMD EPYC, Intel Xeon)."]}